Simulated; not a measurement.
{"formula": "C18H20N4O6", "space_group": "P-1", "property": "refractive index and optical absorption", "method": {"name": "r²SCAN+rVV10 by independent particles, moved to HSE06's gap, without excitons, local fields, phonons or spin–orbit coupling", "program": "dft", "known_error": "In our tests on three crystals of molecules or rare-gas atoms the refractive index was 6 to 9% too high, partly because their relaxed cells are denser than the measured ones."}, "notes": ["Local fields, which are strong in a molecule or a molecular ion, would lower the index most along its bonds, and can halve the birefringence, though they hardly changed a carbonate's.", "The onsets rest on HSE06's gap, which is too narrow in such crystals, and leave out excitons, which lower a real edge and so take back much of that error, or reverse it. In our two tests, that gap lay 0.3 and 0.4 eV above the measured edge of absorption.", "Coordinates of k are in the reciprocal axes of the conventional cell.", "The remaining notes are on the crystal's structure and ground state.", "In a crystal of molecules, the gap in r²SCAN+rVV10 was typically 35 to 45% narrower than by G₀W₀ in our tests."], "caution": "Some of these results are doubtful; see the notes after them.", "structure": {"cell": {"a": 4.897, "b": 8.314, "c": 11.234, "alpha": 112.18, "beta": 90.05, "gamma": 96.09}, "sites": [["C", "2i", 0.0101, 0.4232, 0.2867], ["C", "2i", 0.0166, 0.4098, 0.8366], ["C", "2i", 0.032, 0.7937, 0.6095], ["C", "2i", 0.0793, 0.0638, 0.9903], ["C", "2i", 0.2305, 0.9465, 0.6128], ["C", "2i", 0.2225, 0.696, 0.2209], ["C", "2i", 0.2542, 0.5225, 0.349], ["C", "2i", 0.328, 0.1528, 0.073], ["C", "2i", 0.359, 0.6594, 0.315], ["H", "2i", 0.0274, 0.1053, 0.9134], ["H", "2i", 0.1349, 0.3895, 0.9106], ["H", "2i", 0.1995, 0.0598, 0.6995], ["H", "2i", 0.1915, 0.9788, 0.5296], ["H", "2i", 0.3019, 0.7718, 0.7396], ["H", "2i", 0.3005, 0.8027, 0.1925], ["H", "2i", 0.3546, 0.4917, 0.4219], ["H", "2i", 0.3806, 0.6519, 0.8879], ["H", "2i", 0.4431, 0.9197, 0.6161], ["H", "2i", 0.4526, 0.2634, 0.6362], ["O", "2i", 0.1857, 0.2523, 0.454], ["O", "2i", 0.4092, 0.1047, 0.1565], ["O", "2i", 0.4476, 0.2849, 0.0486], ["N", "2i", 0.121, 0.7145, 0.6872], ["N", "2i", 0.1199, 0.5438, 0.8056]], "relaxed_in": "r²SCAN+rVV10", "starting_structure": "a measured one from the Crystallography Open Database"}, "values": {"refractive_index_at_long_wavelengths": 1.75, "electronic_permittivity": 3.08, "refractive_index_at_589_nm": 1.8, "refractive_index_at_589_nm_by_polarisation": {"at 54° from a": 1.49, "at 39° from a": 1.88, "at 26° from b": 1.98}, "birefringence_at_long_wavelengths": 0.434, "birefringence_at_589_nm": 0.49, "abbe_number": 22, "onset_of_direct_absorption_at_1_per_μm_eV": 4.52, "onset_above_band_gap_eV": 1.15, "onset_of_direct_absorption_at_10_per_μm_eV": 4.63, "direct_absorption_at_589_nm_per_μm": 0, "efficiency_of_an_ideal_solar_cell_0.5_μm_thick_by_direct_absorption_percent": 0.5}, "ground_state": {"method": "r²SCAN+rVV10", "program": "dft", "energy_above_hull_meV_per_atom": 176, "magnetic_order": "none"}, "notes_on_the_results": {"notes": ["Every transition is moved up by 0.85 eV, which makes the least direct gap 3.38 eV, as in HSE06. That is also its band gap, to within 0.02 eV.", "The transition across r²SCAN+rVV10's least direct gap, at the zone-boundary point k = (0.5, −0.5, 0), is forbidden or nearly so: its Kane energy 2|p|²/m is under 0.01 eV. The first transition at that point whose mean Kane energy is 1 eV or more lies 1.27 eV higher.", "Direct absorption that is under 1 per μm, but can still matter in a thick piece, begins at the least direct gap of 3.38 eV.", "Some polarisation reaches 1 per μm at 3.47 eV, but from 3.82 to 4.43 eV none does, and only at 4.68 eV do they all. The first polarisation lies at 32° from b and the last at 51° from c, 38° apart. In between, the strongest absorption falls back to 0.00 per μm, at 4.29 eV.", "Up to 10 eV, the mean ε₂, smoothed by 0.1 eV, has peaks of 4.9 at 4.9 eV, 3.0 at 5.6 eV, 2.5 at 6.8 eV and 1.4 at 8.8 eV.", "A weaker band lies below the main absorption, and the onset at 1 per μm may be either's."]}, "run_times": {"this_property": ["HSE06 single point with band energies (48 atoms, 30 k-points, bands at 6 k-points): 24 s on 32 vCPUs (AMD EPYC).", "r²SCAN+rVV10 single point with independent-particle optics (48 atoms, 48 k-points, 182 bands, k·p interpolation between the k-points): 31 s on 16 vCPUs (AMD EPYC).", "r²SCAN+rVV10 single point with independent-particle optics (48 atoms, 48 k-points, 1 k-point for the optics, 65 empty bands): 23 s on 16 vCPUs (AMD EPYC).", "Together these used 27 vCPU-minutes."]}}